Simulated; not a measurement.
{"formula": "Ba3Al2Sb4", "space_group": "C2/m", "property": "electric field gradients and quadrupole couplings", "method": {"name": "r²SCAN+rVV10", "program": "dft", "known_error": "In our tests on 74 crystals, 83 quadrupole couplings of various elements lay typically 10% from the measured ones, and within 25% four times in five, though small ones can be far off."}, "notes": ["The gradients are for atoms at rest. Vzz is the tensor's principal value of largest size. A coupling is the size of eQVzz/h, for the isotope's tabulated quadrupole moment Q (Stone, IAEA, INDC(NDS)-0833, 2021). A site's number counts its element's sites in the structure's order.", "Spin–orbit coupling is left out, which can move the gradients at and beside Sb. In our tests it moved some heavy elements' by next to nothing, and Bi's in Bi₂Se₃ by over half."], "caution": "Some of these results are doubtful; see the notes after them.", "values": {"sites": {"Ba1": {"Vzz_1e21_V_per_m2": 8.65, "asymmetry": 0.1, "isotope": "137Ba", "quadrupole_coupling_size_MHz": 49.4, "highest_NQR_line_MHz": 24.7}, "Ba2": {"Vzz_1e21_V_per_m2": 2.23, "asymmetry": 0.31, "isotope": "137Ba", "quadrupole_coupling_size_MHz": 12.7, "highest_NQR_line_MHz": 6.48}, "Al": {"Vzz_1e21_V_per_m2": -1.3, "asymmetry": 0.12, "isotope": "27Al", "quadrupole_coupling_size_MHz": 4.6, "highest_NQR_line_MHz": 1.37}, "Sb1": {"Vzz_1e21_V_per_m2": -10.7, "asymmetry": 0.9, "Vzz_axis": "at 64° to its shortest bond (to Al)", "isotope": "121Sb", "quadrupole_coupling_size_MHz": 141, "highest_NQR_line_MHz": 37.9}, "Sb2": {"Vzz_1e21_V_per_m2": 26.0, "asymmetry": 0.2, "Vzz_axis": "at 12° to its shortest bond (to Al)", "isotope": "121Sb", "quadrupole_coupling_size_MHz": 342, "highest_NQR_line_MHz": 102}}}, "structure": {"cell": {"a": 17.537, "b": 4.533, "c": 8.414, "beta": 110.6}, "sites": [["Ba", "2a", 0, 0, 0], ["Ba", "4i", 0.1274, 0, 0.5461], ["Al", "4i", 0.3287, 0, 0.0253], ["Sb", "4i", 0.2142, 0, 0.1854], ["Sb", "4i", 0.471, 0, 0.2774]], "relaxed_in": "r²SCAN+rVV10", "starting_structure": "a calculated one from the Open Quantum Materials Database"}, "ground_state": {"method": "r²SCAN+rVV10", "program": "dft", "energy_above_hull_meV_per_atom": 43, "magnetic_order": "none"}, "notes_on_the_results": {"notes": ["By Löwdin's projections, Sb1's p orbital along the axis of Vzz holds 1.32 electrons, and the two across it 1.23 each on average; Sb2's p orbital along the axis of Vzz holds 1.08 electrons, and the two across it 1.36 each on average. These counts move charge from anions to cations, so they compare only between sites with like neighbours, and to about 0.03 electron. In our tests such counts followed large changes of a gradient, but not always those of about 10%.", "At Ba1, Ba2 and Al, a coarser mesh of k-points may change the gradient by up to a quarter, or by 0.04 × 10²¹ V/m² where it is small.", "Where the asymmetry is near 1, Vzz's sign and axis say little.", "The remaining notes are on the crystal's structure and ground state.", "Another structure of this formula, one built by analogy with a form of Ba₃Al₂As₄, in space group Pnma, lies 40 meV per atom below the crystal.", "The ground state's bands, in r²SCAN+rVV10, touch or overlap only slightly, and that functional can close a real gap."]}, "run_times": {"this_property": ["r²SCAN+rVV10 single point with electric field gradients, 2 runs (9 atoms): 25 s (648 k-points) and 42 s (1,280 k-points) on 16 vCPUs (Intel Xeon).", "r²SCAN+rVV10 single point (9 atoms, 360 k-points): 32 s on 16 vCPUs (Intel Xeon).", "Together these used 26 vCPU-minutes."]}}